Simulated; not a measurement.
{"formula": "TiO2", "space_group": "Pnma", "property": "Seebeck coefficient against doping and temperature", "of": {"carriers": "holes"}, "method": {"name": "Boltzmann equation at a constant relaxation time, on r²SCAN's bands with spin–orbit coupling", "program": "The DFT code and BoltzTraP2 26.3.1", "known_error": "In our only tests with gaps over 1 eV in r²SCAN, on three oxides and TiCoSb, whose gaps reach 2.2 eV, it fell short of all 14 measured coefficients, typically by a third. Our checks add no k-points between the lines that a note describes, so a value can occasionally be off by several times what they show, above all where many bands cross near an edge, as in a supercell."}, "notes": ["Each mass is that of one parabolic band with as many holes and the same conductivity or Seebeck coefficient.", "The values without an axis are for grains of all orientations side by side.", "While one sign of carrier conducts, the coefficient depends on how the relaxation time changes with energy, and not on its length. The second set of values has scattering in proportion to the density of states, which in doped crystals missed measurements by more, nearly always falling short, and sometimes had the wrong sign.", "Doping only moves the Fermi level in the static crystal's bands, which is crude at 10²¹ per cm³. Phonon drag and polarons are left out, and whether the crystal can be so doped or so heated isn't calculated.", "The remaining notes are on the crystal's structure and ground state.", "A crystal with this formula and space group has been made, but this one began from another, predicted structure, and needn't have the same arrangement of atoms.", "In a wide-gap oxide of Ti, V, Nb, Ta, Mo or W, the gap in r²SCAN is typically 0 to 15% below the measured edge of absorption, by our tests."], "caution": "Some of these results are doubtful; see the notes after them.", "structure": {"cell": {"a": 5.843, "b": 3.721, "c": 9.038}, "sites": [["Ti", "4c", -0.0081, 0.25, 0.1356], ["O", "4c", 0.2224, 0.25, 0.2753], ["O", "4c", 0.4646, 0.25, 0.5831]], "relaxed_in": "r²SCAN", "starting_structure": "a calculated one from the Materials Project"}, "values": {"net_doping_per_cm3": [1e+18, 1e+19, 1e+20, 1e+21], "seebeck_coefficient_microvolt_per_K": {"300 K": [729, 531, 335, 157], "600 K": [817, 619, 421, 228], "900 K": [861, 663, 464, 268]}, "seebeck_coefficient_with_scattering_by_density_of_states_microvolt_per_K": {"300 K": [669, 470, 275, 108], "600 K": [767, 569, 371, 184], "900 K": [822, 624, 426, 233]}, "seebeck_coefficient_by_axis_microvolt_per_K": {"a": {"300 K": [758, 560, 364, 183], "600 K": [850, 651, 453, 258], "900 K": [889, 691, 492, 295]}, "b": {"300 K": [727, 529, 332, 152], "600 K": [808, 610, 412, 218], "900 K": [849, 651, 453, 256]}, "c": {"300 K": [719, 521, 325, 150], "600 K": [813, 615, 417, 226], "900 K": [862, 664, 466, 271]}}, "conductivity_over_relaxation_time_1e18_per_ohm_m_s": {"300 K": [0.0085, 0.085, 0.85, 7.9], "600 K": [0.0071, 0.071, 0.71, 6.8], "900 K": [0.0061, 0.061, 0.61, 5.9]}, "conductivity_over_relaxation_time_by_axis_1e18_per_ohm_m_s": {"a": {"300 K": [0.0036, 0.036, 0.37, 3.8], "600 K": [0.0039, 0.039, 0.39, 4.0], "900 K": [0.0039, 0.039, 0.39, 3.9]}, "b": {"300 K": [0.015, 0.15, 1.5, 14], "600 K": [0.012, 0.12, 1.2, 11], "900 K": [0.0097, 0.097, 0.96, 9.2]}, "c": {"300 K": [0.0072, 0.072, 0.71, 6.3], "600 K": [0.0056, 0.056, 0.56, 5.3], "900 K": [0.0048, 0.048, 0.48, 4.6]}}, "fermi_level_below_the_valence_band_top_eV": {"300 K": [-0.15, -0.1, -0.03, 0.04], "600 K": [-0.37, -0.25, -0.13, 0.0], "900 K": [-0.61, -0.43, -0.25, -0.06]}, "conductivity_mass_in_electron_masses": {"300 K": [3.3, 3.3, 3.3, 3.6], "600 K": [4.0, 4.0, 4.0, 4.1], "900 K": [4.6, 4.6, 4.6, 4.8]}, "seebeck_mass_in_electron_masses": {"300 K": [6.2, 6.2, 6.2, 6.5], "600 K": [6.1, 6.1, 6.1, 6.1], "900 K": [5.7, 5.7, 5.7, 5.7]}, "highest_power_factor_over_relaxation_time_1e10_W_per_m_K2_s": {"300 K": 19, "600 K": 35, "900 K": 43}, "doping_at_that_power_factor_per_cm3": {"300 K": 1e+21, "600 K": 1e+21, "900 K": 1e+21}, "seebeck_coefficient_at_that_power_factor_microvolt_per_K": {"300 K": 157, "600 K": 228, "900 K": 268}, "gap_of_these_bands_eV": 3.56}, "ground_state": {"method": "r²SCAN", "program": "dft", "energy_above_hull_meV_per_atom": 67, "magnetic_order": "none"}, "notes_on_the_results": {"notes": ["The bands have a gap of 3.56 eV, against a gap of 3.56 eV without spin–orbit coupling.", "Within 0.3 eV of their top, the valence bands have maxima at a point near k = (0, 0.33, 0) (2 valleys), at the zone-boundary point k = (0, 0.5, 0.5) (one valley, 0.09 eV lower), at Γ (one valley, 0.19 eV lower) and at the zone-boundary point k = (0, 0, 0.5) (one valley, 0.21 eV lower). Here k is in the reciprocal axes of the conventional cell. Valleys with a barrier of under 15 meV between them count as one. Where two bands cross, the interpolation can make the crossing look like a valley.", "The sums count the calculated bands' states within 1.2 eV of the band edges, with BoltzTraP2's limit on the Fermi function's argument (fd._FD_XMAX) set to 60. For the second set, our script finds the mean squared velocity at each energy in bins of 0.005 meV, on up to eight randomly shifted k-meshes.", "BoltzTraP2 interpolated the bands from 504 k-points that symmetry leaves distinct, and misses further points near the edges by about 1 meV. The crystal's lattice planes lie up to 9.0 Å apart, so each k-point near a band edge was put on a line of 12 across the zone, at right angles to those planes. As a check, the sums were repeated with lines of half as many, and with a Fourier series that is smoother from one line to the next, each time with other random shifts. That changes the given tables of Seebeck coefficients and conductivities by 4% or less, with a coefficient's size taken as at least 86 μV/K and at most 500.", "The highest power factor is sought among the dopings of 10¹⁷ to 10²¹ per cm³ that give the coefficient the carriers' own sign, and leave the Fermi level within 0.5 eV of the gap. At 300, 600 and 900 K it is still rising at one of those limits.", "The remaining notes are on the crystal's structure and ground state.", "The crystal lies 67 meV per atom above another structure of this formula, a measured one (COD 7206075) in space group I4_1/amd."]}, "run_times": {"this_property": ["r²SCAN+SOC single point with band energies, 2 runs (12 atoms, 48 k-points): 14 s (bands at 48 k-points) and 56 s (bands at 194 k-points) on 16 vCPUs (Intel Xeon).", "r²SCAN+SOC single point with band energies, 2 runs (12 atoms, 48 k-points, bands at 154 k-points): 91 s to 2.5 min each on 4 vCPUs (Intel Xeon).", "BoltzTraP2, band interpolation and Boltzmann transport, 3 runs (12 atoms, 18 bands): from 30 s (261 irreducible k-points) to 31 s (504 irreducible k-points) on 4 vCPUs (Intel Xeon), summing to 92 s.", "BoltzTraP2, band interpolation and search for valleys (12 atoms, 18 bands, 202 irreducible k-points): 3 s on 4 vCPUs (AMD EPYC).", "Together these used 41 vCPU-minutes."]}}